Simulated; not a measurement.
{"formula": "TlW2MoO8", "space_group": "P-3m1", "property": "band gap", "method": {"name": "HSE06, without phonons or spin–orbit coupling", "program": "dft", "known_error": "In our one test on a magnet of a 4d or 5d metal HSE06's gap was about 2 eV wider than the measured one, and in 44 magnetic insulators of 3d metals it missed by 0.7 eV on average."}, "notes": ["Whether the gap is direct is judged in the zone of the magnetic cell, which is twice as large as the crystal's primitive cell and folds its bands.", "Spin–orbit coupling, which is left out, may narrow this gap.", "In our tests on 202 insulators with thallium, it took 0.15 eV off the gap in the median, and up to 1.0.", "Excitations within a partly filled d shell can absorb light far below this gap.", "An atomic sphere holds only a third to three quarters of a 4d or 5d ion's spin.", "The remaining notes are on the crystal's structure and ground state.", "The gap in r²SCAN+U may be too narrow, but a U on Mo or W can also open a gap in a crystal that is really a metal.", "r²SCAN+U can choose the wrong magnetic order, or give one to a crystal that really has none."], "caution": "Some of these results are doubtful; see the notes after them.", "structure": {"cell": {"a": 5.842, "c": 7.393}, "sites": [["Tl", "1a", 0, 0, 0], ["W", "2d", "1/3", "2/3", 0.2536], ["Mo", "1b", 0, 0, 0.5], ["O", "2d", "1/3", "2/3", 0.0179], ["O", "6i", 0.1658, 0.8342, 0.3313]], "relaxed_in": "r²SCAN+U (U = 3 eV on W and 2.7 eV on Mo)", "starting_structure": "a calculated one from the Alexandria database"}, "values": {"band_gap_eV": 2.7, "gap_type": "indirect", "least_direct_gap_eV": 2.88, "band_gap_with_spin_orbit_eV": null, "sizes_of_the_largest_moments_within_atomic_spheres_μB": {"Mo": 1.66}}, "ground_state": {"method": "r²SCAN+U", "program": "dft", "energy_above_hull_meV_per_atom": 26, "band_gap_eV": 3.04, "band_gap_with_spin_orbit_eV": 2.98, "magnetic_order": "antiferromagnetic"}, "notes_on_the_results": {"notes": ["HSE06 can hold up moments and open a false gap in a compound of a 4d or 5d metal that is really a metal, as many ruthenates and molybdates are.", "HSE06 with spin–orbit coupling isn't set up here for magnets. The change that the coupling makes in r²SCAN+U would leave a gap of 2.65 eV, but what it does to this partly filled shell there needn't hold in HSE06."]}, "run_times": {"this_property": ["HSE06 single point with band energies (24 atoms, 16 k-points, bands at 5 k-points, spin-polarised): 2.9 min on 16 vCPUs (Intel Xeon).", "PBEsol+U single point (24 atoms, 9 k-points, spin-polarised): 13 s on 4 vCPUs (Intel Xeon).", "HSE06 single point (24 atoms, 16 k-points, spin-polarised): 24 s on 16 vCPUs (AMD EPYC).", "Together these used 53 vCPU-minutes."]}}